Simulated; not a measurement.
{"formula": "Cu4Ag3Au2", "space_group": "C2/m", "property": "Bader charges", "method": {"name": "r²SCAN, with Bader's analysis of the density", "program": "our DFT code", "known_error": "In our tests on over 100 crystals, our DFT code's and VASP's mean charges of an element differed by 0.01 e in the median, and by about 0.3 e at most, in perchlorates, where our DFT code's match a calculation with all the electrons."}, "notes": ["A Bader charge is not an oxidation state: in a salt it's usually smaller, and in an alloy it also counts how the atoms share the space.", "Our own script averages the atoms' charges, and gives any maximum of the density on a bond between two like atoms of a non-metal or metalloid to those atoms.", "Electrons between the atoms, as in an electride, count as an atom's unless the density has a maximum there.", "The values leave out spin–orbit coupling."], "structure": {"cell": {"a": 8.269, "b": 4.029, "c": 8.183, "beta": 102.43}, "sites": [["Cu", "4i", 0.0003, 0, 0.6667], ["Cu", "4i", 0.3347, 0, 0.1107], ["Ag", "2a", 0, 0, 0], ["Ag", "4i", 0.3345, 0, 0.4354], ["Au", "4i", 0.3333, 0, 0.7849]], "relaxed_in": "r²SCAN", "starting_structure": "a calculated one from the Alexandria database"}, "values": {"mean_charges_e": {"Cu": 0.23, "Ag": 0.02, "Au": -0.5}, "mean_basin_volumes_Å3": {"Cu": 11.9, "Ag": 15.8, "Au": 19.1}}, "ground_state": {"method": "r²SCAN", "program": "our DFT code", "energy_above_hull_meV_per_atom": 73, "magnetic_order": "none"}, "run_times": {"this_property": ["Our DFT code, r²SCAN single point with Bader charges (9 atoms, 720 k-points): 18 s on 16 vCPUs (AMD EPYC)."]}}